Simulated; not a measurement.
{"formula": "NaBO2", "space_group": "R-3c", "property": "electronic permittivity and Born charges", "method": {"name": "HSE06 perturbation theory, with the ions held, on the structure from r²SCAN", "program": "dft", "known_error": "In our tests of HSE06 on 19 crystals without moments, the electronic permittivity was typically 2% from the measured one, and at worst 35% too low."}, "notes": ["The indices and the reflectance, at normal incidence, hold well below the gap and above the vibrations, and the polarisability is by Clausius and Mossotti's relation. A single permittivity is a mean over directions, and the single index and the reflectance follow from the mean electronic permittivity. The principal indices are listed lowest first, and the birefringence is their spread.", "Tensors have x along a and y in the plane of a and b, and a Born tensor is that of the atom at its site's listed position, with a row for each direction of the field. An element's sites are numbered in the structure's order.", "The structure's stability wasn't tested in HSE06.", "The remaining notes are on the crystal's structure and ground state.", "The gap in r²SCAN is typically 20 to 30% too narrow, by our tests."], "values": {"electronic_permittivity": 2.33, "refractive_index": 1.53, "principal_refractive_indices": [1.452, 1.562, 1.562], "birefringence": 0.11, "reflectance_below_the_gap": 0.043, "electronic_polarisability_Å3_per_formula_unit": 3.15, "electronic_permittivity_tensor": [[2.44, 0, 0], [0, 2.44, 0], [0, 0, 2.11]], "born_charges_e": [{"site": "Na", "mean": 1.11, "tensor": [[1.07, 0, 0], [0, 1.22, 0.03], [0, 0, 1.05]]}, {"site": "B", "mean": 1.93, "tensor": [[2.88, 0, 0], [0, 2.1, -0.01], [0, -0.01, 0.81]]}, {"site": "O1", "mean": -1.54, "tensor": [[-2.29, 0, 0], [0, -1.22, -0.04], [0, 0.01, -1.1]]}, {"site": "O2", "mean": -1.5, "tensor": [[-1.27, 0, 0], [0, -2.48, -0.02], [0, 0, -0.76]]}]}, "measured": ["Measured: refractive index 1.461 (at 589 nm, least principal value).", "Measured: refractive index 1.57 (at 589 nm, middle principal value)."], "structure": {"cell": {"a": 11.861, "c": 6.346}, "sites": [["Na", "18e", 0.4376, 0, 0.25], ["B", "18e", 0.1213, 0, 0.25], ["O", "18e", 0.2315, 0, 0.25], ["O", "18e", 0.8834, 0, 0.25]], "relaxed_in": "r²SCAN", "starting_structure": "a calculated one from the Materials Project"}, "ground_state": {"method": "r²SCAN", "program": "dft", "energy_above_hull_meV_per_atom": 0, "magnetic_order": "none"}, "run_times": {"this_property": ["HSE06 single point (24 atoms, 3×3×3 k-mesh): 13 s on 16 vCPUs (AMD EPYC).", "HSE06 DFPT permittivity and Born charges with their ground state (24 atoms, 3×3×3 k-mesh, further k-points of its own for the field's response): 71 s on 16 vCPUs (AMD EPYC).", "Together these used 22 vCPU-minutes."]}}